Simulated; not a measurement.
{"formula": "Er2SiO4S", "space_group": "Cmce", "property": "electronic permittivity and Born charges", "method": {"name": "HSE06 perturbation theory, with the ions held, on the structure from r²SCAN", "program": "our DFT code", "known_error": "In our tests of HSE06 on 19 crystals without moments, the electronic permittivity was typically 2% from the measured one, and at worst 35% too low, but no tested crystal had 4f in the core."}, "notes": ["The indices and the reflectance, at normal incidence, hold well below the gap and above the vibrations, and the polarisability is by Clausius and Mossotti's relation. A single permittivity is a mean over directions, and the single index and the reflectance follow from the mean electronic permittivity. The principal indices are listed lowest first, and the birefringence is their spread.", "Tensors have x along a and y in the plane of a and b, and a Born tensor is that of the atom at its site's listed position, with a row for each direction of the field. An element's sites are numbered in the structure's order.", "The structure's stability wasn't tested in HSE06.", "The remaining notes are on the crystal's structure and ground state.", "Er is calculated as trivalent, with its 4f electrons held in the core, so their moment and levels are left out. Its PAW file is pslibrary's, regenerated with an added f projector that was set by agreement with VASP.", "The gap in r²SCAN is usually too narrow, but the 4f levels that are left out, above all Pr's and Tb's, can really lie inside a wide gap, and make the real one narrower still."], "caution": "Some of these results are doubtful; see the notes after them.", "structure": {"cell": {"a": 10.639, "b": 12.254, "c": 6.8}, "sites": [["Er", "8e", 0.25, 0.0604, 0.25], ["Er", "8f", 0, 0.1727, 0.5222], ["Si", "8e", 0.25, 0.3138, 0.25], ["O", "16g", 0.1268, 0.2359, 0.2632], ["O", "16g", 0.225, 0.1063, 0.5638], ["S", "8f", 0, 0.0083, 0.2462]], "relaxed_in": "r²SCAN", "starting_structure": "a calculated one from the Materials Project"}, "values": {"electronic_permittivity": 3.96, "refractive_index": 1.99, "principal_refractive_indices": [1.96, 1.972, 2.034], "birefringence": 0.074, "reflectance_below_the_gap": 0.109, "electronic_polarisability_Å3_per_formula_unit": 13.1, "electronic_permittivity_tensor": [[4.14, 0, 0], [0, 3.84, 0], [0, 0, 3.89]], "born_charges_e": [{"site": "Er1", "mean": 3.84, "tensor": [[4.33, 0, -0.49], [0, 3.45, 0], [-0.67, 0, 3.73]]}, {"site": "Er2", "mean": 3.62, "tensor": [[3.43, 0, 0], [0, 3.62, -0.07], [0, 0.06, 3.81]]}, {"site": "Si", "mean": 3.28, "tensor": [[3.28, 0, 0.42], [0, 3.58, 0], [0.22, 0, 2.99]]}, {"site": "O1", "mean": -2.14, "tensor": [[-2.27, -0.19, 0.06], [-0.24, -2.36, 0.56], [0.07, 0.49, -1.78]]}, {"site": "O2", "mean": -2.22, "tensor": [[-1.92, 0.02, -0.14], [0.04, -2.06, -0.29], [-0.16, -0.32, -2.67]]}, {"site": "S", "mean": -2.03, "tensor": [[-2.65, 0, 0], [0, -1.81, 0], [0, 0.07, -1.63]]}]}, "ground_state": {"method": "r²SCAN", "program": "our DFT code", "energy_above_hull_meV_per_atom": 3, "magnetic_order_without_4f_moments": "none"}, "notes_on_the_results": {"notes": ["The field's k-mesh was a little too coarse. So HSE06's response is corrected by two thirds of the change that r²SCAN shows from that mesh to a converged one, since HSE06's electronic permittivity changed by about that share in our tests. Uncorrected, the mean electronic permittivity is 3.92."]}, "run_times": {"this_property": ["Our DFT code, HSE06 single point (32 atoms, 8 k-points): 65 s on 16 vCPUs (AMD EPYC).", "Our DFT code, HSE06 DFPT permittivity and Born charges with their ground state (32 atoms, 8 k-points): 12 min on 16 vCPUs (AMD EPYC).", "Our DFT code, r²SCAN DFPT permittivity and Born charges with their ground state, 2 runs (32 atoms): 48 s (8 k-points) and 3.5 min (24 k-points, 192-point k-mesh for the field's response in a reduced basis) on 16 vCPUs (AMD EPYC).", "Together these used 4.6 vCPU-hours."]}}